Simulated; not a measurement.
{"formula": "Mn2NiPt6", "space_group": "Fmmm", "property": "magnetic ground state among collinear orders", "method": {"name": "r²SCAN", "program": "dft", "known_error": "On metals of V to Ni other than oxides and halides in our tests, it told rightly whether a magnet has a net moment or is an antiferromagnet in 82 of 96, made strong magnets' net moments 14% too large on average, and gave moments to 13 of 22 that have no magnetic order. Its competing phases and elements may have used any of our builds. Put on one zero, their energies agreed within 0.13 meV per atom in nine of ten, but about one magnetic run in fifty ended in another state."}, "notes": ["The moments are spins alone, and a site's is that within a sphere whose radius is about 0.4 of its atom's shortest bond.", "A label such as Pt1 counts that element's sites, in the structure's order.", "The values with spin–orbit coupling rest on a further run, with no atom moved and the spins started along c. All the others leave it out.", "Plain r²SCAN's moments in the antiferromagnetic metals that we tested were about right where the measured ones are large, but 1 to 2 μB too high where those are about 2 μB or less. Plain r²SCAN also gives moments, small or large, to many metals that have no magnetic order."], "caution": "Some of these results are doubtful; see the notes after them.", "values": {"magnetic_order": "antiferromagnetic", "kind_of_order_is_decided_in_this_method": true, "net_moment_μB_per_formula_unit": 0.0, "site_moments_μB": {"Mn": [3.88, -3.88], "Ni": [1.03, -1.03], "Pt1": [0.2, -0.2], "Pt2": [0.08, -0.08]}, "with_spin_orbit": {"sizes_of_spin_moments_μB": {"Mn": 3.87, "Ni": 0.98, "Pt": {"from": 0.08, "to": 0.2}}}, "without_it_on_the_same_k_points": {"sizes_of_spin_moments_μB": {"Mn": 3.9, "Ni": 1.03, "Pt": {"from": 0.09, "to": 0.22}}}, "list_of_orders": [{"order": "the ground state's order (spins opposed in all of the Mn–Mn pairs at 2.86 Å, none at 3.73 Å and none at 6.09 Å)", "energy_meV_per_magnetic_atom": -31}, {"order": "spins opposed in all of the Mn–Mn pairs at 2.86 Å, none at 3.73 Å and all at 6.09 Å", "energy_meV_per_magnetic_atom": -20}, {"order": "spins opposed in all of the Mn–Mn pairs at 2.86 Å, all at 3.73 Å and none at 6.09 Å", "energy_meV_per_magnetic_atom": -14.7}, {"order": "parallel spins", "energy_meV_per_magnetic_atom": 0}]}, "structure": {"cell": {"a": 3.888, "b": 11.471, "c": 11.689}, "sites": [["Mn", "8i", 0, 0, 0.3367], ["Ni", "4a", 0, 0, 0], ["Pt", "8h", 0, 0.3402, 0], ["Pt", "16m", 0, 0.1588, 0.1664]], "relaxed_in": "r²SCAN", "starting_structure": "a calculated one from the Alexandria database"}, "ground_state": {"method": "r²SCAN", "program": "dft", "energy_above_hull_meV_per_atom": 43}, "notes_on_the_results": {"notes": ["By their coarse meshes of k-points, the list's energies can be several meV off.", "Spins are parallel out to 2.72 Å, and opposed in all of the Mn–Mn pairs at 2.81 Å and in none at 3.82 Å. The spins form (001) layers 2.0 Å apart, three up and three down.", "This is the lowest state found from 11 collinear starts. The list's distances and energies, per Mn or Ni atom, are from rougher runs with fewer k-points, on the structure relaxed from parallel spins. With the two compared states relaxed and with the full k-points, this state lies 38 meV per Mn or Ni atom below parallel spins. The list leaves out further states, from +2.0 up."]}}